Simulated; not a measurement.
{"series": "cyclo[CH(O)CHCHCHCHCH]*, on the clean faces of conductors", "what_changes": "the face", "about": "These values are gathered from the members' own records, and the series may have further members that aren't given here. A pair of members is compared in the methods that have both. The methods disagree on it if two put it in opposite orders, each by more than any stated margin, and it's otherwise too close to tell if one is within that margin. Signs are counted likewise. A percentage is null where the mean size is within the margin. Agreement between methods doesn't show that they're right.", "quantities": [{"quantity": "the energy of H2O(g) + 6 CH4(g) → cyclo[CH(O)CHCHCHCHCH]* + 10 H2(g), in eV", "methods_and_checks": ["Plane-wave PAW DFT. rev-vdW-DF2 made the structures and vibrations, from starts that learned potentials proposed, and r²SCAN+rVV10, optB88-vdW and RPBE are single points on those structures. optB88-vdW is close kin to rev-vdW-DF2, so their agreement shows little, and RPBE has no dispersion, so it binds large fragments too weakly. A star marks what is adsorbed. Each fragment is alone in its cell on a clean face, where a film that grows is crowded and rough. Energies are electronic, with no zero-point energy unless they say so. Against 9 binding energies of H, O and small molecules on Ru, Rh and Ir, derived from measurements, the mean absolute error was 0.33 eV (29% of the mean size) in rev-vdW-DF2, 0.49 (43%) in r²SCAN+rVV10, 0.33 (29%) in optB88-vdW and 0.29 (25%) in RPBE. In rev-vdW-DF2, all of them were too strong. RPBE's error is mostly that of NH₃ and two alkanes, which it binds too weakly or not at all. In rev-vdW-DF2, 7 differences between them of over 0.2 eV (0.61 on average) were 25% off, and 100% had the right sign. So rev-vdW-DF2 missed our pass mark (0.2 eV and 25%, with differences under 50% off and 85% right in sign). Trends between faces are barely tested. No measured case had a halogen, a precursor or a large ligand, or was on Mo or a compound."], "members": [{"member": "Ir(100)", "rev-vdW-DF2": 4.71, "r²SCAN+rVV10": 5.18, "optB88-vdW": 4.8, "RPBE": 7.5}, {"member": "Ir(111)", "rev-vdW-DF2": 5.02, "r²SCAN+rVV10": 5.49, "optB88-vdW": 5.11, "RPBE": 7.78}, {"member": "Ir(211)", "rev-vdW-DF2": 4.6, "r²SCAN+rVV10": 5.08, "optB88-vdW": 4.66, "RPBE": 7.08}, {"member": "Mo(110)", "rev-vdW-DF2": 3.89, "r²SCAN+rVV10": 4.5, "optB88-vdW": 3.95, "RPBE": 6.59}, {"member": "Mo(111)", "rev-vdW-DF2": 4.24, "r²SCAN+rVV10": 4.77, "optB88-vdW": 4.26, "RPBE": 6.84}, {"member": "Mo(321)", "rev-vdW-DF2": 3.64, "r²SCAN+rVV10": 4.17, "optB88-vdW": 3.69, "RPBE": 6.13}, {"member": "Rh(100)", "rev-vdW-DF2": 4.86, "r²SCAN+rVV10": 5.33, "optB88-vdW": 4.89, "RPBE": 7.67}, {"member": "Rh(111)", "rev-vdW-DF2": 5.18, "r²SCAN+rVV10": 5.7, "optB88-vdW": 5.21, "RPBE": 7.92}, {"member": "Rh(211)", "rev-vdW-DF2": 5.04, "r²SCAN+rVV10": 5.62, "optB88-vdW": 5.05, "RPBE": 7.64}, {"member": "Ru(0001)", "rev-vdW-DF2": 4.63, "r²SCAN+rVV10": 5.22, "optB88-vdW": 4.71, "RPBE": 7.4}, {"member": "Ru(10-11)", "rev-vdW-DF2": 4.13, "r²SCAN+rVV10": 4.65, "optB88-vdW": 4.22, "RPBE": 7.0}, {"member": "Ru(10-15)", "rev-vdW-DF2": 4.41, "r²SCAN+rVV10": 5.01, "optB88-vdW": 4.47, "RPBE": 7.07}, {"member": "W(110)", "rev-vdW-DF2": 3.8, "r²SCAN+rVV10": 4.29, "optB88-vdW": 3.93, "RPBE": 6.49}], "agreement": {"margin": 0.05, "all methods but RPBE": {"on_each_member's_sign": {"agree": 13, "disagree": 0}, "on_each_pair's_order": {"agree": 73, "disagree": 1, "too_close_to_tell": 4}}, "all methods": {"on_each_member's_sign": {"agree": 13, "disagree": 0}, "on_each_pair's_order": {"agree": 71, "disagree": 2, "too_close_to_tell": 5}}, "r²SCAN+rVV10 against rev-vdW-DF2": {"on_each_member's_sign": {"agree": 13, "disagree": 0}, "on_each_pair's_order": {"agree": 75, "disagree": 0, "too_close_to_tell": 3}, "mean_difference": 0.528, "mean_absolute_difference_as_percent_of_the_mean_size": 11.8, "mean_absolute_difference_in_changes_between_members_as_percent_of_their_mean_size": 10.1}, "optB88-vdW against rev-vdW-DF2": {"on_each_member's_sign": {"agree": 13, "disagree": 0}, "on_each_pair's_order": {"agree": 74, "disagree": 0, "too_close_to_tell": 4}, "mean_difference": 0.0615, "mean_absolute_difference_as_percent_of_the_mean_size": 1.4, "mean_absolute_difference_in_changes_between_members_as_percent_of_their_mean_size": 6.6}, "RPBE against rev-vdW-DF2": {"on_each_member's_sign": {"agree": 13, "disagree": 0}, "on_each_pair's_order": {"agree": 73, "disagree": 1, "too_close_to_tell": 4}, "mean_difference": 2.69, "mean_absolute_difference_as_percent_of_the_mean_size": 60.1, "mean_absolute_difference_in_changes_between_members_as_percent_of_their_mean_size": 23.4}}}]}